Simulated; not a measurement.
{"material": "amorphous SiO₂/largely crystalline HfO₂ with an oxide layer of 50% B and 50% P", "family": "dipole layers between amorphous silica and largely crystalline hafnia", "design": {"dopant": "P", "codopant": "B", "share": 50}, "added_cations_1e14_per_cm2": {"B": 3.63, "P": 3.63}, "method": "Learned potentials made this structure. NEP89 quenched the two films, and PET-MAD relaxed them, and then, with every mass set to 25 u, melted the middle of the stack at 5000 K, held it at 3200 K for 4.5 ps, cooled it to 1400 K in 9 ps and then to 100 K, and relaxed it. r²SCAN at 500 eV (PAW, Γ point, dipole correction) then relaxed it for up to 12 steps, towards 0.12 eV/Å. Atoms tagged 0 stayed where the potentials put them, and those tagged 2 moved as one body. The undoped stacks' and crystalline oxides' values were calculated beforehand in the DFT code, with the same PAW files. A threshold shift is the vacuum step of a blank, which is the same stack with a layer of HfO₂, less this stack's. In trials with P alone, no chain of bonds joined the silica to the hafnia in 3 of 16 cells. The shift of such a cell is that of two separate faces with the oxide between them, and not of a bonded gate stack.", "check_against_measurements": "This method missed its check: for six elements, differences between mean shifts were 0.32 V off, where 0.25 was allowed and predicting no change gives 0.44. That supports a large change's direction, and not its size. The other quantities are unchecked. No measured shift was compared for B. No measured shift was compared for P.", "limits": "There is no silicon channel, gate metal or fixed charge, and the layer was put at the interface by hand. The potentials have no explicit long-range electrostatics. PET-MAD's energies favour large dipoles more than r²SCAN's do, so it probably exaggerates differences between layers. The slab's free faces can set its gap. The melt's height is fixed by an assumed volume for each oxide, which the added thickness mostly repeats.", "note": "This is one small glass. Its step scatters from glass to glass by 0.6 to 1.2 V, depending on the layer, so only the mean of many is a prediction. A state's shares are as the DFT code divides it among the atoms, and another division would give other shares.", "zero_of_the_shifts": "The blank only adds HfO₂ to HfO₂, which should shift nothing, yet its vacuum step lies 0.26 ± 0.05 V from that of the stack with no layer, for an unknown cause. So the zero of these shifts is unsure by about that much, and those from the blank were mostly more negative than the measured ones.", "threshold_shift_of_all_cells_V": {"mean": -0.343, "standard_error": 0.113, "cells": 126, "mean_from_the_stack_with_no_layer": -0.078}, "r2SCAN": {"vacuum_step_hafnia_less_silica_eV": -0.16, "slab_gap_eV": 4.078, "highest_filled_state_shares": {"O": 0.95, "Si": 0.0, "Hf": 0.04, "P": 0.0, "B": 0.01}, "lowest_empty_state_shares": {"O": 0.41, "Si": 0.0, "Hf": 0.58, "P": 0.0, "B": 0.0}, "threshold_shift_V": -1.411, "largest_force_left_eV_per_angstrom": 0.555, "dopants": {"B": {"effective_coordination_number": 2.89, "oxygen_bond_angstrom": 1.369, "share_of_its_oxygens_on_Si": 0.42, "share_of_its_oxygens_on_Hf": 0.42}, "P": {"effective_coordination_number": 3.94, "oxygen_bond_angstrom": 1.538, "share_of_its_oxygens_on_Si": 0.25, "share_of_its_oxygens_on_Hf": 0.62}}, "Si_O_Si_bridges": 42, "oxygens_on_one_Si": 12, "O_O_bonds": 0}, "structure_from_the_learned_potentials": {"cell_angstrom": [10.5, 10.5, 29.0], "elements": "O Si Si O O Si Si O O Si O O O O O O Si Si O O O O O Si O O O O O Si O O Si Si Si O O O O O Si O Si O O Si O Si O O O O O O Si Si Si O Si O Si O O O O O Si Si Si O O O O O O O Hf O O Hf Hf O Hf O Hf O O Hf O O O Hf O O Hf O Hf O O Hf O O O O Hf O O O Hf Hf O O O Hf O Hf O Hf O O O Hf O Hf O Hf O O O Hf O O Hf O O Hf O Hf O O O Hf O O P B O B B O O O O P O B O O O O O P O O P O O O", "tags": "011101101001001000001100111100000101100011010011010001100011010011011000122121121211212112122221111211222212211222212111211221121211122122112122111111111111111111111111", "positions_angstrom": [[3.617, 1.126, 7.238], [0.683, 0.27, 12.508], [6.097, 3.483, 14.365], [7.905, 0.582, 9.956], [2.63, 7.328, 5.412], [7.268, 7.447, 11.614], [2.753, 1.994, 11.447], [6.095, 4.151, 5.648], [7.966, 9.248, 14.822], [1.507, 3.139, 6.034], [9.418, 0.23, 5.865], [1.768, 7.912, 9.882], [2.141, 4.634, 5.795], [0.182, 6.115, 5.857], [6.141, 2.907, 10.097], [10.441, 2.784, 5.702], [6.279, 2.517, 5.839], [1.749, 6.162, 6.188], [7.219, 9.412, 6.717], [8.988, 1.961, 7.788], [3.801, 0.828, 11.901], [10.051, 1.887, 9.961], [2.459, 2.173, 5.138], [8.832, 9.543, 6.818], [8.488, 2.992, 11.429], [4.052, 9.067, 10.394], [7.601, 9.008, 11.443], [0.812, 0.028, 14.091], [9.32, 8.074, 6.422], [2.61, 7.685, 8.507], [4.846, 8.746, 6.178], [6.202, 2.205, 7.438], [6.778, 5.261, 6.639], [8.071, 0.05, 11.49], [9.443, 6.507, 6.793], [1.763, 9.793, 11.729], [6.279, 3.525, 12.748], [1.699, 2.822, 7.629], [9.465, 6.393, 8.425], [7.808, 2.2, 5.387], [1.446, 6.789, 10.975], [5.75, 7.154, 11.059], [3.26, 8.761, 5.955], [0.181, 5.908, 10.655], [5.09, 1.649, 5.122], [9.194, 1.832, 6.163], [2.761, 1.911, 9.825], [3.404, 9.73, 11.769], [9.324, 9.931, 8.316], [8.177, 6.408, 10.77], [3.969, 6.852, 8.821], [2.619, 8.9, 7.432], [6.53, 4.688, 8.139], [9.621, 0.082, 12.032], [6.907, 2.61, 11.547], [3.077, 2.262, 8.265], [6.088, 8.315, 7.084], [6.265, 6.781, 6.594], [9.316, 5.706, 9.853], [9.935, 4.593, 16.205], [3.602, 1.123, 5.607], [5.914, 7.796, 15.04], [8.343, 5.433, 6.294], [1.749, 6.509, 7.795], [6.974, 1.069, 12.164], [1.255, 7.284, 12.509], [5.746, 3.326, 8.516], [9.144, 0.914, 8.988], [4.944, 7.814, 9.817], [5.972, 8.356, 8.717], [3.092, 10.142, 5.104], [4.138, 3.494, 8.365], [9.678, 1.205, 16.206], [0.233, 7.706, 21.872], [0.282, 9.457, 23.827], [5.589, 4.472, 17.333], [1.648, 9.455, 22.352], [7.07, 9.116, 17.502], [5.182, 1.666, 16.834], [6.897, 2.448, 22.37], [5.925, 8.431, 18.872], [5.485, 0.703, 21.882], [2.373, 3.142, 18.376], [0.585, 3.969, 18.682], [9.488, 4.199, 23.462], [1.592, 1.062, 17.779], [8.34, 9.453, 23.892], [9.522, 3.991, 19.81], [9.563, 1.961, 20.032], [8.008, 4.198, 22.084], [4.003, 5.996, 16.292], [6.897, 5.949, 22.37], [3.083, 9.453, 23.886], [8.342, 5.952, 23.892], [1.648, 2.454, 22.349], [4.667, 10.009, 19.114], [1.5, 10.159, 15.875], [7.459, 7.21, 13.222], [10.433, 8.933, 16.456], [6.9, 9.45, 22.366], [7.01, 9.537, 20.276], [3.136, 3.081, 16.457], [5.527, 2.448, 23.843], [5.481, 4.198, 21.884], [1.646, 5.955, 22.352], [2.763, 7.705, 22.068], [7.541, 1.322, 17.817], [8.011, 7.7, 22.079], [9.487, 7.701, 23.462], [4.002, 7.582, 14.48], [9.179, 6.778, 18.181], [5.482, 7.694, 21.883], [8.341, 2.448, 23.896], [9.489, 0.702, 23.461], [5.527, 5.947, 23.843], [8.722, 9.991, 16.731], [0.231, 4.204, 21.87], [3.786, 0.748, 20.188], [9.291, 4.122, 9.568], [7.024, 6.822, 19.327], [0.284, 2.454, 23.828], [10.198, 6.551, 16.502], [3.153, 5.048, 18.53], [4.23, 4.202, 23.464], [5.526, 9.451, 23.833], [6.13, 2.792, 18.307], [8.878, 5.806, 20.298], [2.765, 0.703, 22.066], [6.793, 2.29, 20.195], [4.23, 7.701, 23.464], [8.154, 3.764, 18.292], [0.529, 6.62, 14.64], [7.981, 0.684, 19.69], [2.761, 4.207, 22.068], [0.283, 5.952, 23.828], [8.864, 3.007, 16.514], [0.236, 0.708, 21.87], [4.231, 0.701, 23.463], [2.023, 9.901, 20.198], [1.942, 2.148, 20.191], [8.014, 0.701, 22.076], [0.632, 0.611, 19.491], [3.084, 2.454, 23.879], [3.084, 5.956, 23.883], [7.439, 7.817, 14.703], [8.352, 6.52, 19.242], [3.24, 3.496, 12.069], [9.318, 3.005, 10.341], [0.998, 6.32, 13.479], [1.439, 4.97, 13.127], [3.22, 0.793, 15.468], [3.765, 5.756, 13.315], [4.067, 7.403, 18.319], [2.839, 4.948, 12.431], [9.501, 10.16, 18.744], [5.12, 5.084, 16.252], [8.285, 6.89, 15.545], [1.294, 1.758, 12.108], [5.623, 4.924, 14.984], [2.751, 8.635, 15.499], [4.756, 2.528, 14.572], [3.178, 6.339, 17.707], [3.971, 8.808, 12.961], [4.234, 2.446, 19.163], [4.054, 1.982, 15.868], [1.759, 6.688, 17.291], [7.39, 3.012, 15.192], [2.708, 5.693, 11.06]]}, "structure_after_r2SCAN": {"cell_angstrom": [10.5, 10.5, 29.0], "elements": "O Si Si O O Si Si O O Si O O O O O O Si Si O O O O O Si O O O O O Si O O Si Si Si O O O O O Si O Si O O Si O Si O O O O O O Si Si Si O Si O Si O O O O O Si Si Si O O O O O O O Hf O O Hf Hf O Hf O Hf O O Hf O O O Hf O O Hf O Hf O O Hf O O O O Hf O O O Hf Hf O O O Hf O Hf O Hf O O O Hf O Hf O Hf O O O Hf O O Hf O O Hf O Hf O O O Hf O O P B O B B O O O O P O B O O O O O P O O P O O O", "tags": "011101101001001000001100111100000101100011010011010001100011010011011000122121121211212112122221111211222212211222212111211221121211122122112122111111111111111111111111", "positions_angstrom": [[3.617, 1.126, 7.238], [0.562, 0.074, 12.382], [5.895, 2.997, 14.299], [7.782, 0.51, 9.843], [2.63, 7.328, 5.412], [7.121, 7.259, 11.506], [2.65, 1.825, 11.372], [6.095, 4.151, 5.648], [7.573, 8.813, 14.613], [1.507, 3.139, 6.034], [9.418, 0.23, 5.865], [1.786, 7.867, 9.892], [2.141, 4.634, 5.795], [0.182, 6.115, 5.857], [6.098, 2.825, 10.057], [10.441, 2.784, 5.702], [6.279, 2.517, 5.839], [1.749, 6.162, 6.188], [7.219, 9.412, 6.717], [8.988, 1.961, 7.788], [3.74, 0.725, 11.844], [9.999, 1.835, 9.965], [2.459, 2.173, 5.138], [8.832, 9.543, 6.818], [8.391, 2.968, 11.334], [4.026, 9.076, 10.314], [7.511, 8.817, 11.345], [0.459, -0.279, 13.921], [9.32, 8.074, 6.422], [2.61, 7.685, 8.507], [4.846, 8.746, 6.178], [6.202, 2.205, 7.438], [6.778, 5.261, 6.639], [7.982, -0.14, 11.339], [9.443, 6.507, 6.793], [1.72, 9.641, 11.665], [6.16, 3.247, 12.714], [1.699, 2.822, 7.629], [9.465, 6.393, 8.425], [7.808, 2.2, 5.387], [1.425, 6.8, 11.022], [5.586, 7.056, 11.01], [3.26, 8.761, 5.955], [-0.082, 6.333, 10.881], [5.09, 1.649, 5.122], [9.194, 1.832, 6.163], [2.694, 1.775, 9.756], [3.359, 9.646, 11.714], [9.324, 9.931, 8.316], [7.928, 6.215, 10.58], [3.969, 6.852, 8.821], [2.619, 8.9, 7.432], [6.53, 4.688, 8.139], [9.563, -0.125, 11.742], [6.853, 2.456, 11.491], [3.077, 2.262, 8.265], [6.088, 8.315, 7.084], [6.265, 6.781, 6.594], [9.302, 5.748, 9.88], [9.658, 4.139, 15.89], [3.602, 1.123, 5.607], [5.567, 7.298, 14.833], [8.343, 5.433, 6.294], [1.749, 6.509, 7.795], [6.971, 0.904, 12.083], [1.548, 7.092, 12.642], [5.746, 3.326, 8.516], [9.087, 0.898, 8.986], [4.911, 7.817, 9.778], [5.972, 8.356, 8.717], [3.092, 10.142, 5.104], [4.138, 3.494, 8.365], [9.436, 0.609, 16.092], [-0.176, 6.765, 21.53], [-0.128, 8.516, 23.485], [5.082, 3.694, 17.202], [1.238, 8.514, 22.01], [6.743, 8.321, 17.244], [4.828, 0.891, 16.476], [6.487, 1.508, 22.028], [5.588, 7.546, 18.555], [5.076, -0.237, 21.54], [1.989, 2.306, 18.058], [-0.019, 2.798, 18.161], [9.079, 3.259, 23.12], [1.332, 0.217, 17.503], [7.931, 8.512, 23.55], [9.118, 3.058, 19.568], [9.095, 1.062, 19.817], [7.598, 3.258, 21.742], [3.576, 5.279, 16.129], [6.487, 5.009, 22.028], [2.674, 8.513, 23.544], [7.933, 5.012, 23.55], [1.238, 1.514, 22.007], [4.332, 9.166, 18.77], [1.111, 9.652, 15.686], [7.235, 6.844, 13.054], [10.088, 8.368, 16.168], [6.49, 8.51, 22.024], [6.617, 8.588, 19.969], [2.776, 2.34, 16.173], [5.117, 1.508, 23.501], [5.072, 3.257, 21.542], [1.237, 5.015, 22.01], [2.353, 6.765, 21.726], [7.139, 0.454, 17.557], [7.602, 6.76, 21.737], [9.077, 6.761, 23.12], [3.682, 7.304, 14.192], [8.887, 6.146, 17.957], [5.073, 6.754, 21.541], [7.932, 1.508, 23.554], [9.079, -0.239, 23.119], [5.118, 5.006, 23.501], [8.327, 9.412, 16.503], [-0.178, 3.263, 21.529], [3.38, -0.154, 19.825], [9.603, 4.17, 9.733], [6.689, 5.931, 18.995], [-0.126, 1.514, 23.486], [9.853, 6.096, 16.254], [2.506, 4.273, 18.265], [3.82, 3.262, 23.122], [5.116, 8.51, 23.491], [5.76, 1.955, 17.988], [8.577, 4.914, 19.934], [2.356, -0.238, 21.724], [6.352, 1.39, 19.875], [3.82, 6.761, 23.122], [7.732, 2.965, 18.047], [-0.014, 6.287, 14.282], [7.539, -0.223, 19.416], [2.351, 3.266, 21.726], [-0.127, 5.012, 23.487], [8.765, 2.494, 16.371], [-0.174, -0.232, 21.528], [3.822, -0.239, 23.121], [1.605, 9.036, 19.833], [1.5, 1.322, 19.876], [7.604, -0.24, 21.734], [0.216, -0.217, 19.211], [2.675, 1.513, 23.537], [2.675, 5.015, 23.542], [7.089, 7.364, 14.544], [8.04, 5.715, 18.941], [3.14, 3.322, 11.895], [9.35, 2.992, 10.369], [0.861, 6.052, 13.376], [1.349, 4.736, 13.017], [2.91, 0.2, 14.957], [3.73, 5.496, 13.06], [3.657, 6.532, 18.224], [2.71, 4.746, 12.25], [9.103, 9.335, 18.487], [4.716, 4.422, 16.142], [7.907, 6.438, 15.391], [1.204, 1.57, 12.053], [5.368, 4.394, 14.942], [2.387, 8.12, 15.317], [4.524, 2.038, 14.336], [2.728, 5.588, 17.487], [3.938, 8.693, 12.858], [3.806, 1.56, 18.815], [3.744, 1.325, 15.503], [1.369, 6.087, 17.03], [7.143, 2.444, 15.146], [2.448, 5.477, 10.884]]}, "run_times": ["melt and quench of 2 cells with the learned potential PET-MAD, 64 runs (168 atoms): 2,124 to 6,098 s each on 4 vCPUs (AMD EPYC, Intel Xeon).", "r²SCAN relaxation, 128 runs (168 atoms): 118 to 1,279 s each on 16 vCPUs (AMD EPYC, Intel Xeon).", "HSE06 single point, 4 runs (168 atoms): 417 to 1,063 s each on 16 vCPUs (AMD EPYC, Intel Xeon)."]}